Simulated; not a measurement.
{"material": "PtSn₄", "family": "compounds of solder joints and wire bonds", "design": {"compound": "PtSn4", "pad": "Pt", "solder": "Sn"}, "formula": "PtSn4", "started_from": "a measured structure of the plain compound (Zeitschrift für Metallkunde 41, 298, 1950; Crystallography Open Database 1522862)", "space_group_of_that_start": "Ccce", "method": "r²SCAN, at 0 K, with the cell and atoms relaxed and without spin–orbit coupling", "check_against_measurements": {"summary": "For plain compounds the change of volume passed its check against diffraction, where differences between two missed by 1.6 percentage points (root mean square, 106 crystals), or 2.1 for those of Fe and Co (19). Differences in the heat missed calorimetry's by 11 kJ for each mole of atoms on 44 crystals, and by 9 on 8 of Fe and Co. Young's modulus was compared with measurements on 15, one of them calculated in another structure, while Fe₃Al, tried later, gave no value. The energy above rivals is unchecked.", "properties": {"change of volume": {"bar": "met", "least_change_taken_as_resolved": "2.2 percentage points"}, "heat of reaction": {"bar": "missed, with an error in a change of 11 kJ for each mole of atoms, against a bar of 8 and 27 for predicting no change", "least_change_taken_as_resolved": "11.1 kJ/mol of atoms"}, "Young's modulus": {"bar": "missed, with an error in a ratio of a factor of 1.33, against a bar of 1.22 and 1.58 for predicting no change", "least_change_taken_as_resolved": "34%"}}}, "warnings": "The compound is in the lowest of the ordered structures that were tried, which isn't always the one that is known, and it may form only when hot or under pressure. Most measured compounds of Cu, Ni, Fe and Co give out more heat than is calculated, so a positive heat needn't mean that one doesn't form. The rivals are the elements and a list of binary compounds, calculated in the same way, with no solid solutions or ternary compounds. Phonons aren't tested.", "volume_change_on_forming_from_the_solid_elements_percent": -4.62, "heat_of_formation_kJ_per_mole_of_atoms": -30.98, "energy_above_its_rivals_kJ_per_mole_of_atoms": -0.75, "rivals_lowest_mixture_by_shares_of_the_atoms": {"Sn": 0.4, "PtSn2": 0.6}, "largest_move_of_an_atom_on_relaxing_angstrom": 0.06, "largest_strain_of_the_cells_shape_percent": 0.3, "passes_the_test_of_stability": true, "test_of_stability": "On relaxing, no atom moves by over 0.6 Å and the cell's shape strains by at most 12%. The crystal also lies at most 5 kJ for each mole of atoms above its rivals, or, if the compound without additives already lies above its own rivals, at most 5 kJ more than that.", "volume_cubic_angstrom_per_atom": 23.948, "density_g_per_cm3": 9.29, "structure_before_relaxing": {"cell_angstrom": [[3.213, -5.6905, 0.0], [3.213, 5.6905, 0.0], [0.0, 0.0, 6.397]], "symbols": ["Pt", "Pt", "Sn", "Sn", "Sn", "Sn", "Sn", "Sn", "Sn", "Sn"], "fractional_positions": [[0.5, 0.5, 0.0], [-0.0, 0.0, 0.5], [0.798, 0.548, 0.327], [0.702, 0.952, 0.173], [0.202, 0.452, 0.327], [0.298, 0.048, 0.173], [0.548, 0.798, 0.673], [0.952, 0.702, 0.827], [0.452, 0.202, 0.673], [0.048, 0.298, 0.827]]}, "structure_after_relaxing": {"cell_angstrom": [[3.2338, -5.7507, 0.0], [3.2338, 5.7507, 0.0], [0.0, 0.0, 6.4387]], "symbols": ["Pt", "Pt", "Sn", "Sn", "Sn", "Sn", "Sn", "Sn", "Sn", "Sn"], "fractional_positions": [[0.5, 0.5, 0.0], [-0.0, 0.0, 0.5], [0.79356, 0.54182, 0.3348], [0.70644, 0.95818, 0.1652], [0.20644, 0.45818, 0.3348], [0.29356, 0.04182, 0.1652], [0.54182, 0.79356, 0.6652], [0.95818, 0.70644, 0.8348], [0.45818, 0.20644, 0.6652], [0.04182, 0.29356, 0.8348]]}, "hill_moduli_GPa": {"young": 93.9, "bulk": 70.3, "shear": 36.7}, "elastic_constants_in_the_relaxed_structures_axes_GPa": [[135.9, 46.3, 39.6, 0.0, 0.0, -0.0], [46.3, 107.3, 46.1, 0.0, 0.0, -0.0], [39.6, 46.1, 127.8, 0.0, 0.0, -0.0], [0.0, 0.0, 0.0, 24.3, 0.0, 0.0], [0.0, 0.0, 0.0, 0.0, 53.5, -0.0], [-0.0, -0.0, -0.0, 0.0, -0.0, 33.5]], "elasticity": "Voigt order xx, yy, zz, yz, xz, xy, with engineering shears, from stresses under strains of about 1% with the atoms relaxed. The moduli are Hill's means for random grains.", "run_times": ["r²SCAN relaxation of the cell, 2 runs (10 atoms): 21 to 41 s each on 16 vCPUs (AMD EPYC).", "r²SCAN relaxation in a strained cell, 9 runs (10 atoms): 28 to 185 s each on 16 vCPUs (AMD EPYC, Intel Xeon).", "r²SCAN bands in the DFT code (10 atoms): 16 s on 16 vCPUs (Intel Xeon)."]}